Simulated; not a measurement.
{"formula": "CdSiAsP", "space_group": "I2_12_12_1", "property": "point defect", "of": {"defect": "Nb on Si's site"}, "method": {"name": "r²SCAN supercell at one k-point, searched from several starting structures in PBEsol, corrected for its size, and set against HSE06's band edges", "program": "VASP 6.6.1, with our DFT code for the band edges and the permittivity, and pydefect 0.10.1 for the correction", "known_error": "Twenty donors' levels were 0.15 eV from measured ones on average, but the seven deeper than 0.1 eV were 0.4 off and the worst 1.4; formation energies were 0.5 eV off for Schottky and Frenkel pairs, nearly all in halides, and a like calculation of neutral oxygen vacancies was 0.8 eV off."}, "notes": ["Charges from +1 to −3 were calculated, in a supercell of 48 atoms whose images lie 10.7 Å apart. There, at one mean-value k-point, away from Γ, VASP relaxed 18 defect structures with PBEsol, and then, with r²SCAN, the best at each charge that the defect held. A relaxation stops, often at its first step in the second functional, once it is predicted to gain under 4 meV more in the first or 8 meV in the second, and that gain is counted. One that runs out of steps may have up to 50 meV left. The size correction (after Kumagai and Oba) uses a static permittivity of 12.6 to 13.2 by axis.", "Where Nb has a partly filled d or f shell, its levels are less sure, since r²SCAN misplaces such a shell.", "Each charge's spin was chosen in PBEsol, at a k-point that splits degenerate levels, so a higher one may be the true one. Only the nearest neighbours are listed, so longer bonds may be left out.", "The remaining notes are on the crystal's structure and ground state.", "The gap in r²SCAN is typically 20 to 30% too narrow, by our tests."], "caution": "Some of these results are doubtful; see the notes after them.", "values": {"host_band_gap_eV": 1.85, "stable_charges": [1, 0, -1], "transition_levels": [{"charges": "+1/0", "above_valence_band_eV": 0.72, "below_conduction_band_eV": 1.13}, {"charges": "0/-1", "above_valence_band_eV": 1.48, "below_conduction_band_eV": 0.37}], "formation_energy_with_fermi_level_at_valence_band_top_eV": {"+1": 1.42, "0": 2.14, "-1": 3.62, "-2": 6.05}, "formation_energy_with_fermi_level_in_mid_gap_eV": 2.14, "growth_for_these_energies": {"favours_the_defect": "most", "chemical_potentials_from_elements_at_0_K_eV": {"Nb": -1.93, "Si": -0.37}, "in_equilibrium_with": ["the phases into which the crystal would decompose, in its place", "solid Cd₃As₂ from the Materials Project", "solid CdAs₂ from the Materials Project", "solid NbP from the Materials Project"]}, "unpaired_electrons": {"+1": 0, "0": 1, "-1": 2}, "capture_of_a_carrier": {"charge_before": 1, "captures": "electron", "zero_phonon_line_eV": 1.13, "relaxation_energy_eV": 0.09, "mean_phonon_energy_meV": null, "huang_rhys_factor": null, "classical_barrier_to_nonradiative_capture_eV": null, "emission_peak_if_radiative_eV": 1.03, "emission_width_at_300_K_eV": 0.16}}, "structure": {"cell": {"a": 5.766, "b": 5.846, "c": 10.705}, "sites": [["Cd", "4c", 0, 0.25, 0.1173], ["Si", "4c", 0, 0.25, 0.6208], ["As", "4a", 0.2884, 0, 0.25], ["P", "4b", 0.25, 0.5485, 0]], "relaxed_in": "r²SCAN", "starting_structure": "a calculated one, made by putting other elements into a structure from the Materials Project or the Crystallography Open Database and relaxing it with the learned potential PET-OMat"}, "ground_state": {"method": "r²SCAN", "program": "our DFT code", "energy_above_hull_meV_per_atom": 6, "magnetic_order": "none"}, "notes_on_the_results": {"notes": ["Aligned by the mean electrostatic potential, HSE06's valence-band top lies 0.25 eV below r²SCAN's, and its conduction-band bottom 0.11 eV above r²SCAN's, whose gap is 1.49 eV with the supercell's settings. Unless it is said below, a deep level stays put while those edges move, so its depth changes by that edge's shift.", "At a charge of +1, it has 2 P at 2.40 Å and 2 As at 2.47 Å, where Si had 2 P at 2.27 Å and 2 As at 2.35 Å. At a charge of 0, with one unpaired electron and 83% of the atoms' spin on one Nb, it has 2 P at 2.41 Å and 2 As at 2.49 Å, where Si had 2 P at 2.27 Å and 2 As at 2.35 Å. At a charge of −1, with two unpaired electrons and 83% of the atoms' spin on one Nb, it has 2 P at 2.43 Å and 2 As at 2.51 Å, where Si had 2 P at 2.27 Å and 2 As at 2.35 Å.", "These energies put the crystal 6 meV per atom above its competing phases of other formulas, which is within the functional's error, so it is taken as level with them, which narrows the chemical potentials' range or fixes them.", "At a charge of +1 the defect can capture an electron from the conduction-band bottom, which frees 1.13 eV. The atoms then move, by 1.8 amu^½ Å in mass-weighted distance, and give 0.09 eV to phonons, so the emission peaks at 1.03 eV. Of that relaxation, 0.03 eV is the correction for the cell's size, mostly for the ions' polarisation beyond it. The motion and its forces are only those within the cell. They relax too little within the cell for the phonons' energy to be told from noise, but by a classical estimate the band is 0.16 eV wide at half its height at 300 K. As it came, that energy is 31 meV, for a Huang–Rhys factor of 3.1, which is only for information. The two states' parabolas cross 2.8 eV up, which is the classical barrier to capture without light. Any error in HSE06's gap passes into these energies. With so little relaxation the barrier can't be told from noise either. In our tests in GaN, this method's emission peaks were 0.15 to 0.9 eV too low.", "With the Fermi level at the valence-band top, the formation energy is 8.74 eV at a charge of −3. By these runs that charge is never stable, and in a larger cell the defect may not keep it."]}, "run_times": {"this_property": ["Our DFT code, r²SCAN single point (8 atoms, 72 k-points): 8 s on 4 vCPUs (AMD EPYC).", "Our DFT code, HSE06 single point with band energies (8 atoms, 75 k-points, bands at 5 k-points): 75 s on 16 vCPUs (AMD EPYC).", "Our DFT code, r²SCAN single point with band energies (8 atoms, 5×5×5 k-mesh, bands at 4 k-points): 13 s on 4 vCPUs (AMD EPYC).", "Our DFT code, r²SCAN DFPT Γ-point phonons, permittivity and Born charges with their ground state (8 atoms, 128 k-points, further k-points of its own for the field's response): 43 s on 16 vCPUs (AMD EPYC).", "pydefect, finite-size charge corrections, 21 runs: 1 to 3 s each on 4 vCPUs (AMD EPYC), summing to 43 s.", "Its runs, timed or not, include those on the perfect crystal, and any on an element, but not those behind its hull of competing phases."]}}